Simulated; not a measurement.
{"formula": "AlH3", "space_group": "R-3c", "property": "Bader charges", "method": {"name": "r²SCAN, with Bader's analysis of the density", "program": "our DFT code", "known_error": "In our tests on over 100 crystals, our DFT code's and VASP's mean charges of an element differed by 0.01 e in the median, and by about 0.3 e at most, in perchlorates, where our DFT code's match a calculation with all the electrons."}, "notes": ["A Bader charge is not an oxidation state: in a salt it's usually smaller, and in an alloy it also counts how the atoms share the space.", "Our own script averages the atoms' charges, and gives any maximum of the density on a bond between two like atoms of a non-metal or metalloid to those atoms.", "The remaining notes are on the crystal's structure and ground state.", "The gap in r²SCAN is typically 20 to 30% too narrow, by our tests."], "values": {"mean_charges_e": {"Al": 2.38, "H": -0.79}, "mean_basin_volumes_Å3": {"Al": 4.5, "H": 9.6}}, "structure": {"cell": {"a": 4.434, "c": 11.761}, "sites": [["Al", "6b", 0, 0, 0], ["H", "18e", 0.3728, 0, 0.25]], "relaxed_in": "r²SCAN", "starting_structure": "a calculated one from the Materials Project"}, "ground_state": {"method": "r²SCAN", "program": "our DFT code", "energy_above_hull_meV_per_atom": 0, "magnetic_order": "none"}, "run_times": {"this_property": ["Our DFT code, r²SCAN single point with Bader charges (8 atoms, 9×9×9 k-mesh): 5 s on 4 vCPUs (AMD EPYC)."]}}